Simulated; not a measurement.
{"material": "Im-3m Ta(110) on Pnnm PtGe₂(010)", "family": "joints between two conductors", "design": {"substrate": "PtGe2", "film": "Ta", "fit": 1}, "method": "One abrupt interface between two stoichiometric slabs in vacuum, at 0 K, with the film strained to the substrate. Indices are on the axes of each space group's standard setting. Each crystal was relaxed beforehand in r²SCAN+rVV10 in VASP. The learned potential PET-MAD ranked its faces and endings, and with D3 chose the arrangement, and but for magnetic metals and some other magnets set the film's thinning and inner displacements and each slab's far face, which DFT holds as they are. r²SCAN+rVV10 in our DFT code (PAW, 480 eV, dipole correction) relaxed up to 6 Å on each side of the interface, and the same atoms of each slab alone, for up to three pairs of endings. The values are those of the pair with the highest work of separation less the cost of its two cuts, which is the potential's less what the bare slabs gain in DFT.", "check_against_measurements": {"summary": "The works were compared with published values for 30 pairs. The 6 pairs of solid elements, whose values rest on estimated surface energies, were 0.27 J/m² off (root mean square), but the 24 of a metal on a carbide, nitride or boride, mostly measured as liquid drops and then raised by 28% (the median by which the solid metals' calculated surface energies exceed their liquids' measured surface tensions), were 1.3 J/m² too high on average, and their differences hardly beat predicting none (1.15 against 1.26 J/m²). The work functions of 41 faces, nearly all of elements, were 0.31 eV off, and 0.11 eV too low on average. Works between other compounds, and the distance, are unchecked. About a fifth of the library was added after this comparison: most of its magnets, ordered alloys and semimetals, every crystal of over 24 atoms, and those with Pr, Nd or a noble gas.", "properties": {"work of separation": {"bar": "missed, with an error in a change of 1.18 J/m², against a bar of 0.45 and 1.44 for predicting no change", "least_change_taken_as_resolved": "1.45 J/m²"}, "contact potential": {"bar": "missed, with an error in a change of 0.41 eV, against a bar of 0.30 and 0.82 for predicting no change", "least_change_taken_as_resolved": "0.45 eV"}}}, "warnings": ["Nothing tests how far the two crystals would react in time, or whether this interface could be grown. Other faces, endings or oxygen contents can give very different values."], "substrate": {"formula": "PtGe2", "space_group": "Pnnm", "lattice_lengths_A": [5.759, 6.216, 2.939], "face": "(010)", "cells_in_the_ending": 1, "outer_planes_before_relaxing": "Ge, Pt at 0.8 Å, Ge at 1.6 Å", "on_the_relaxed_bare_face": "each element's outermost atom lies at a depth of 0.0 Å for Ge and 1.0 Å for Pt", "bare_work_function_eV": 4.65}, "film": {"formula": "Ta", "space_group": "Im-3m", "lattice_lengths_A": [3.294, 3.294, 3.294], "face": "(110)", "cells_in_the_ending": 1, "outer_planes_before_relaxing": "Ta, Ta at 2.3 Å", "note": "The lattice lengths are the unstrained crystal's, and the bare levels the strained film's.", "bare_work_function_eV": 4.98}, "fit": "9 cells of Ta(110) on 4 of PtGe₂(010), with [1-1-1] along [102], in 67.7 Å² and 93 atoms; the film is strained by +2.1% and −4.0% in the plane and +1.2% along its normal", "values": {"work_of_separation_J_per_m2": 3.53, "shortest_distance_across_A": 2.57, "contact_potential_eV": 0.34}, "standard_errors": {}, "definitions": {"work_of_separation_J_per_m2": "The energy to part the interface into two relaxed slabs, with the film still strained.", "shortest_distance_across_A": "The shortest distance between an atom of the substrate and one of the film.", "contact_potential_eV": "The film's work function less the substrate's, on the bare faces that join."}, "search": ["the learned potential PET-MAD, with D3's dispersion, relaxed 32 placings, and has a work of separation of 3.64 J/m² for this one", "PtGe₂ ends, before relaxing and in one cell of its face, in Ge, Pt at 0.8 Å, Ge at 1.6 Å"], "other_endings": [], "bonding": "shortest distance across 2.57 Å (Ta–Ge, the film's atom first); contacts within 1.17 times their covalent radii and 0.7 Å of both atoms' shortest: Ta–Ge 19.2 per nm² at 2.57–3.16 Å, Ta–Pt 14.8 per nm² at 2.75–3.44 Å", "structure": {"cell_A": [[5.877, 5.759, 0.0], [-5.877, 5.759, 0.0], [0.0, 0.0, 35.84]], "symbols": "Ge Pt Ge Ge Pt Ge Ge Pt Ge Ge Pt Ge Ge Pt Ge Ge Pt Ge Ge Pt Ge Ge Pt Ge Ge Pt Ge Ge Pt Ge Ge Pt Ge Ge Pt Ge Ge Pt Ge Ge Pt Ge Ge Pt Ge Ge Pt Ge Ta Ta Ta Ta Ta Ta Ta Ta Ta Ta Ta Ta Ta Ta Ta Ta Ta Ta Ta Ta Ta Ta Ta Ta Ta Ta Ta Ta Ta Ta Ta Ta Ta Ta Ta Ta Ta Ta Ta Ta Ta Ta Ta Ta Ta", "substrate_atoms": 48, "positions_from_the_learned_potential_A": [[2.94, 4.78, 6.88], [-1.47, 8.68, 7.75], [-2.93, 6.75, 8.44], [-1.46, 9.6, 10.02], [-2.94, 5.77, 10.77], [-1.47, 7.65, 11.58], [2.91, 4.83, 13.08], [-1.47, 8.72, 13.86], [-2.87, 6.69, 14.61], [-1.44, 10.09, 16.08], [-2.73, 5.58, 16.91], [-1.67, 8.16, 17.53], [0.0, 4.78, 6.88], [1.47, 2.92, 7.75], [0.01, 0.99, 8.44], [1.47, 3.84, 10.02], [0.0, 0.01, 10.77], [1.47, 1.9, 11.58], [-0.04, 4.83, 13.15], [1.47, 2.91, 13.85], [0.07, 0.94, 14.7], [1.2, 3.98, 16.14], [-5.53, 5.83, 17.13], [1.79, 2.03, 17.5], [0.0, 10.54, 6.88], [1.47, 8.68, 7.75], [0.01, 6.75, 8.44], [1.47, 9.6, 10.02], [0.0, 5.77, 10.77], [1.47, 7.65, 11.58], [0.02, 10.58, 13.07], [1.46, 8.65, 13.83], [-0.04, 6.77, 14.8], [1.54, 9.74, 16.01], [-0.13, 6.27, 17.34], [1.48, 8.1, 17.73], [-2.94, 4.78, 6.88], [-1.47, 2.92, 7.75], [2.95, 6.75, 8.44], [-1.46, 3.84, 10.02], [2.94, 5.77, 10.77], [-1.47, 1.9, 11.58], [-2.88, 4.75, 13.05], [-1.47, 2.8, 13.93], [2.85, 6.68, 14.74], [-1.29, 3.73, 16.3], [2.63, 5.7, 17.13], [-1.48, 1.61, 17.67], [0.05, 4.89, 28.96], [0.37, 3.29, 26.72], [0.04, 4.89, 24.34], [0.35, 3.31, 21.98], [0.06, 4.86, 19.67], [2.66, 3.61, 28.96], [-2.89, 7.77, 26.72], [2.66, 3.61, 24.34], [-2.9, 7.77, 21.95], [2.65, 3.57, 19.6], [-1.91, 2.97, 28.96], [4.29, 7.13, 26.72], [-1.92, 2.97, 24.34], [4.28, 7.13, 21.96], [-2.02, 3.13, 19.69], [0.7, 1.69, 28.96], [-4.85, 5.85, 26.72], [0.7, 1.69, 24.34], [-4.86, 5.85, 21.96], [0.54, 1.72, 19.74], [-2.56, 6.17, 28.96], [-2.24, 4.57, 26.72], [-2.57, 6.17, 24.34], [-2.26, 4.61, 21.97], [-2.56, 6.28, 19.57], [2.01, 6.81, 28.96], [2.33, 5.21, 26.72], [2.0, 6.81, 24.34], [2.35, 5.17, 21.99], [2.1, 6.71, 19.75], [4.62, 5.53, 28.96], [-0.93, 9.69, 26.72], [4.61, 5.53, 24.34], [-0.94, 9.7, 21.98], [4.61, 5.45, 19.59], [1.36, 10.01, 28.96], [1.68, 8.41, 26.72], [1.35, 10.01, 24.34], [1.68, 8.44, 21.96], [1.32, 10.12, 19.54], [-0.6, 8.09, 28.96], [-0.28, 6.49, 26.72], [-0.61, 8.09, 24.34], [-0.26, 6.46, 22.0], [-0.47, 8.06, 19.81]], "relaxed_positions_A": [[2.94, 4.78, 6.88], [-1.47, 8.68, 7.75], [-2.93, 6.75, 8.44], [-1.46, 9.6, 10.02], [-2.94, 5.77, 10.77], [-1.47, 7.65, 11.58], [2.91, 4.83, 13.08], [-1.48, 8.74, 13.86], [-2.91, 6.77, 14.56], [-1.46, 10.01, 16.13], [-2.79, 5.65, 16.84], [-1.66, 8.05, 17.56], [0.0, 4.78, 6.88], [1.47, 2.92, 7.75], [0.01, 0.99, 8.44], [1.47, 3.84, 10.02], [0.0, 0.01, 10.77], [1.47, 1.9, 11.58], [-0.08, 4.84, 13.14], [1.42, 2.95, 13.83], [0.08, 0.94, 14.7], [1.22, 4.0, 16.1], [-5.56, 5.79, 17.15], [1.73, 2.04, 17.5], [0.0, 10.54, 6.88], [1.47, 8.68, 7.75], [0.01, 6.75, 8.44], [1.47, 9.6, 10.02], [0.0, 5.77, 10.77], [1.47, 7.65, 11.58], [0.02, 10.58, 13.08], [1.47, 8.67, 13.83], [-0.04, 6.79, 14.76], [1.52, 9.7, 16.03], [-0.16, 6.1, 17.3], [1.42, 8.0, 17.69], [-2.94, 4.78, 6.88], [-1.47, 2.92, 7.75], [2.95, 6.75, 8.44], [-1.46, 3.84, 10.02], [2.94, 5.77, 10.77], [-1.47, 1.9, 11.58], [-2.88, 4.76, 13.07], [-1.47, 2.78, 13.94], [2.86, 6.69, 14.71], [-1.36, 3.72, 16.32], [2.63, 5.72, 17.1], [-1.48, 1.62, 17.72], [0.12, 4.79, 29.02], [0.44, 3.19, 26.78], [0.12, 4.79, 24.4], [0.43, 3.22, 22.05], [0.16, 4.75, 19.67], [2.73, 3.51, 29.02], [-2.82, 7.67, 26.78], [2.73, 3.51, 24.4], [-2.83, 7.64, 22.01], [2.72, 3.42, 19.65], [-1.84, 2.87, 29.02], [4.36, 7.03, 26.78], [-1.84, 2.87, 24.4], [4.34, 7.02, 22.06], [-1.92, 3.02, 19.83], [0.77, 1.59, 29.02], [-4.78, 5.75, 26.78], [0.77, 1.59, 24.4], [-4.81, 5.75, 22.02], [0.6, 1.56, 19.77], [-2.49, 6.07, 29.02], [-2.17, 4.47, 26.78], [-2.5, 6.07, 24.4], [-2.2, 4.53, 22.04], [-2.48, 6.1, 19.57], [2.08, 6.71, 29.02], [2.4, 5.11, 26.78], [2.07, 6.71, 24.4], [2.44, 5.05, 22.03], [2.18, 6.59, 19.73], [4.69, 5.43, 29.02], [-0.86, 9.59, 26.78], [4.69, 5.43, 24.4], [-0.85, 9.57, 22.06], [4.68, 5.32, 19.61], [1.43, 9.91, 29.02], [1.75, 8.31, 26.78], [1.42, 9.91, 24.4], [1.74, 8.32, 22.04], [1.4, 9.99, 19.57], [-0.53, 7.99, 29.02], [-0.21, 6.39, 26.78], [-0.54, 7.99, 24.4], [-0.19, 6.34, 22.05], [-0.4, 7.93, 19.82]], "largest_force_eV_per_A": 0.049}, "run_times": ["structure search with the learned potential PET-MAD and D3 (93 atoms): 134 s on 16 vCPUs (AMD EPYC).", "r²SCAN+rVV10 relaxation of a slab in our DFT code, 3 runs (45 to 93 atoms): 59 to 369 s each on 16 vCPUs (AMD EPYC, Intel Xeon).", "r²SCAN+rVV10 single point of a slab in our DFT code, 3 runs (45 to 93 atoms): 34 to 163 s each on 16 vCPUs (AMD EPYC)."]}